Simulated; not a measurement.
{"formula": "Ba9Y2Si6O24", "space_group": "R-3", "property": "lattice thermal conductivity", "of": {"temperature_K": 300}, "method": {"name": "harmonic phonons by finite displacements in r²SCAN", "program": "Our DFT code for the forces and phonopy 4.13 for the interpolation, with our own scripts for the force constants and sums", "known_error": "In our tests of r²SCAN, 11 of 136 crystals with a measured structure had an imaginary mode, and in 7 crystals whose lowest mode was at 20i to 73i cm⁻¹, VASP's lay within 9 cm⁻¹ of it."}, "notes": ["Wavevectors q are in the reciprocal axes of the conventional cell.", "The remaining notes are on the crystal's structure and ground state.", "The gap in r²SCAN is typically 20 to 30% too narrow, by our tests."], "structure": {"cell": {"a": 10.039, "c": 22.222}, "sites": [["Ba", "3a", 0, 0, 0], ["Ba", "6c", 0, 0, 0.3374], ["Ba", "18f", 0.0034, 0.3061, 0.5575], ["Y", "6c", 0, 0, 0.1642], ["Si", "18f", 0.0049, 0.3531, 0.4067], ["O", "18f", 0.0032, 0.1952, 0.4254], ["O", "18f", 0.0073, 0.1823, 0.7778], ["O", "18f", 0.0069, 0.8275, 0.8987], ["O", "18f", 0.0253, 0.3974, 0.3366]], "relaxed_in": "r²SCAN", "starting_structure": "a calculated one from the Materials Project"}, "values": {"conductivity_W_per_m_K": null}, "ground_state": {"method": "r²SCAN", "program": "our DFT code", "energy_above_hull_meV_per_atom": 5, "magnetic_order": "none"}, "notes_on_the_results": {"notes": ["No conductivity was calculated, since the Boltzmann equation needs every phonon to be real.", "There are imaginary modes at 1 of the 4 wavevectors that were calculated. The lowest calculated mode is 22i cm⁻¹ at q = (0, 0, 3/2). It has 72% of its kinetic energy on Ba and 27% on O, and moves the atoms mostly perpendicular to c. Ba moves furthest. So the crystal would probably distort at 0 K, unless zero-point motion prevents it. Heat can make such a structure stable, which harmonic phonons can't show."]}, "run_times": {"this_property": ["Our DFT code, r²SCAN single point, 190 runs: from 13 s (41 atoms, 32 k-points) to 61 s (82 atoms, 16 k-points) on 16 vCPUs (AMD EPYC), summing to 2.0 h.", "Our DFT code, r²SCAN DFPT permittivity and Born charges with their ground state (41 atoms, 16 k-points, further k-points of its own for the field's response): 19 s on 16 vCPUs (AMD EPYC).", "phonopy, phonon spectrum and thermal properties from given force constants (41 atoms): 14 s on 4 vCPUs (AMD EPYC).", "phonopy, phonon density of states from given force constants (41 atoms): 5 s on 4 vCPUs (AMD EPYC).", "Together these used 32 vCPU-hours."]}}